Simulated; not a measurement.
{"series": "Ions by the loss of PH3 from MCl(PH3), in the gas", "what_changes": "the central atom, M", "about": "These values are gathered from the members' own records, and the series may have further members that aren't given here. A pair of members is compared in the methods that have both. The methods disagree on it if two put it in opposite orders, each by more than any stated margin, and it's otherwise too close to tell if one is within that margin. Signs are counted likewise. A percentage is null where the mean size is within the margin. Agreement between methods doesn't show that they're right.", "quantities": [{"quantity": "the threshold at 0 K of dissociative ionisation, in eV", "methods_and_checks": ["A threshold is the least energy that an electron has to bring for the parts at rest, with no barrier or resonance calculated, and a negative one means that the step gives out energy. Single points in PySCF, in a triple-zeta basis with diffuse functions (quadruple zeta for CCSD(T)), on ωB97X-D3(BJ) structures, with a shared spin–orbit shift and, unless the value is vertical, zero-point energy. A member may never have been made. Each ion has the lowest form that any start reached. Other isomers weren't searched for, and may lie lower. The check that follows covers only the members that are marked as within it. On 16 measured thresholds of dissociative ionisation (of halomethanes, three hydrides and three carbonyls), ωB97M-V is off by a mean of 0.25 eV (2.1%), which passes the limit of 3% that was set beforehand, as do its trends."], "members": [{"member": "e⁻ + CuCl(PH3) → CuCl⁺ + PH3 + 2 e⁻", "ωB97M-V": 11.68, "PBE0-D3(BJ)": 11.72, "r²SCAN-D4": 11.87, "B2GP-PLYP-D3(BJ)": 12.0, "CCSD(T)": 11.98}, {"member": "e⁻ + AgCl(PH3) → AgCl⁺ + PH3 + 2 e⁻", "ωB97M-V": 11.08, "PBE0-D3(BJ)": 11.26, "r²SCAN-D4": 11.46, "B2GP-PLYP-D3(BJ)": 11.29, "CCSD(T)": 11.28}, {"member": "e⁻ + AuCl(PH3) → AuCl⁺ + PH3 + 2 e⁻", "ωB97M-V": 12.54, "PBE0-D3(BJ)": 12.71, "r²SCAN-D4": 12.87, "B2GP-PLYP-D3(BJ)": 12.91, "CCSD(T)": 12.79}, {"member": "e⁻ + BCl(PH3) → BCl⁺ + PH3 + 2 e⁻", "note": "BCl(PH3) has its PH3 only loosely held, 3.0 Å from B at the nearest, with no true bond. The methods disagree on the spin of BCl(PH3): the triplet is lower in PBE0-D3(BJ) and r²SCAN-D4, by up to 0.23 eV. The relaxed BCl(PH3) is taken as the singlet in every method.", "ωB97M-V": 9.95, "PBE0-D3(BJ)": 9.81, "r²SCAN-D4": 9.64, "B2GP-PLYP-D3(BJ)": 9.78, "CCSD(T)": 10.0}, {"member": "e⁻ + AlCl(PH3) → AlCl⁺ + PH3 + 2 e⁻", "ωB97M-V": 9.37, "PBE0-D3(BJ)": 9.3, "r²SCAN-D4": 9.1, "B2GP-PLYP-D3(BJ)": 9.26, "CCSD(T)": 9.32}, {"member": "e⁻ + GaCl(PH3) → GaCl⁺ + PH3 + 2 e⁻", "ωB97M-V": 10.04, "PBE0-D3(BJ)": 10.0, "r²SCAN-D4": 9.99, "B2GP-PLYP-D3(BJ)": 10.02, "CCSD(T)": 10.05}], "agreement": {"margin": 0.05, "all methods": {"on_each_member's_sign": {"agree": 6, "disagree": 0}, "on_each_pair's_order": {"agree": 14, "disagree": 0, "too_close_to_tell": 1}}, "PBE0-D3(BJ) against ωB97M-V": {"on_each_member's_sign": {"agree": 6, "disagree": 0}, "on_each_pair's_order": {"agree": 15, "disagree": 0}, "mean_difference": 0.0233, "mean_absolute_difference_as_percent_of_the_mean_size": 1.0, "mean_absolute_difference_in_changes_between_members_as_percent_of_their_mean_size": 10.9}, "r²SCAN-D4 against ωB97M-V": {"on_each_member's_sign": {"agree": 6, "disagree": 0}, "on_each_pair's_order": {"agree": 15, "disagree": 0}, "mean_difference": 0.045, "mean_absolute_difference_as_percent_of_the_mean_size": 2.4, "mean_absolute_difference_in_changes_between_members_as_percent_of_their_mean_size": 24.9}, "B2GP-PLYP-D3(BJ) against ωB97M-V": {"on_each_member's_sign": {"agree": 6, "disagree": 0}, "on_each_pair's_order": {"agree": 15, "disagree": 0}, "mean_difference": 0.1, "mean_absolute_difference_as_percent_of_the_mean_size": 1.9, "mean_absolute_difference_in_changes_between_members_as_percent_of_their_mean_size": 19.1}, "CCSD(T) against ωB97M-V": {"on_each_member's_sign": {"agree": 6, "disagree": 0}, "on_each_pair's_order": {"agree": 14, "disagree": 0, "too_close_to_tell": 1}, "mean_difference": 0.127, "mean_absolute_difference_as_percent_of_the_mean_size": 1.3, "mean_absolute_difference_in_changes_between_members_as_percent_of_their_mean_size": 11.9}}}, {"quantity": "the threshold at 0 K of dissociative attachment, with the electron on what remains, in eV", "methods_and_checks": ["A threshold is the least energy that an electron has to bring for the parts at rest, with no barrier or resonance calculated, and a negative one means that the step gives out energy. Single points in PySCF, in a triple-zeta basis with diffuse functions (quadruple zeta for CCSD(T)), on ωB97X-D3(BJ) structures, with a shared spin–orbit shift and, unless the value is vertical, zero-point energy. A member may never have been made. Each ion has the lowest form that any start reached. Other isomers weren't searched for, and may lie lower. Thresholds of attachment aren't checked against measurements."], "members": [{"member": "e⁻ + CuCl(PH3) → CuCl⁻ + PH3", "ωB97M-V": 0.36, "PBE0-D3(BJ)": 0.38, "r²SCAN-D4": 0.48, "B2GP-PLYP-D3(BJ)": 0.55, "CCSD(T)": 0.52}, {"member": "e⁻ + AgCl(PH3) → AgCl⁻ + PH3", "ωB97M-V": -0.19, "PBE0-D3(BJ)": -0.18, "r²SCAN-D4": -0.16, "B2GP-PLYP-D3(BJ)": -0.1, "CCSD(T)": -0.18}, {"member": "e⁻ + AuCl(PH3) → AuCl⁻ + PH3", "ωB97M-V": 0.24, "PBE0-D3(BJ)": 0.33, "r²SCAN-D4": 0.32, "B2GP-PLYP-D3(BJ)": 0.39, "CCSD(T)": 0.25}, {"member": "e⁻ + BCl(PH3) → BCl⁻ + PH3", "note": "BCl(PH3) has its PH3 only loosely held, 3.0 Å from B at the nearest, with no true bond. The methods disagree on the spin of BCl(PH3): the triplet is lower in PBE0-D3(BJ) and r²SCAN-D4, by up to 0.23 eV. The relaxed BCl(PH3) is taken as the singlet in every method.", "ωB97M-V": 0.14, "PBE0-D3(BJ)": -0.02, "r²SCAN-D4": -0.1, "B2GP-PLYP-D3(BJ)": 0.11, "CCSD(T)": 0.13}, {"member": "e⁻ + AlCl(PH3) → AlCl⁻ + PH3", "ωB97M-V": 0.08, "PBE0-D3(BJ)": -0.1, "r²SCAN-D4": -0.19, "B2GP-PLYP-D3(BJ)": 0.03, "CCSD(T)": -0.07}, {"member": "e⁻ + GaCl(PH3) → GaCl⁻ + PH3", "ωB97M-V": -0.04, "PBE0-D3(BJ)": -0.08, "r²SCAN-D4": -0.16, "B2GP-PLYP-D3(BJ)": 0.01, "CCSD(T)": -0.08}], "agreement": {"margin": 0.05, "all methods": {"on_each_member's_sign": {"agree": 3, "disagree": 2, "too_close_to_tell": 1}, "on_each_pair's_order": {"agree": 11, "disagree": 0, "too_close_to_tell": 4}}, "PBE0-D3(BJ) against ωB97M-V": {"on_each_member's_sign": {"agree": 3, "disagree": 1, "too_close_to_tell": 2}, "on_each_pair's_order": {"agree": 13, "disagree": 0, "too_close_to_tell": 2}, "mean_difference": -0.0433, "mean_absolute_difference_as_percent_of_the_mean_size": 47.6, "mean_absolute_difference_in_changes_between_members_as_percent_of_their_mean_size": 53.2}, "r²SCAN-D4 against ωB97M-V": {"on_each_member's_sign": {"agree": 3, "disagree": 2, "too_close_to_tell": 1}, "on_each_pair's_order": {"agree": 12, "disagree": 0, "too_close_to_tell": 3}, "mean_difference": -0.0667, "mean_absolute_difference_as_percent_of_the_mean_size": 81.9, "mean_absolute_difference_in_changes_between_members_as_percent_of_their_mean_size": 83.8}, "B2GP-PLYP-D3(BJ) against ωB97M-V": {"on_each_member's_sign": {"agree": 4, "disagree": 0, "too_close_to_tell": 2}, "on_each_pair's_order": {"agree": 14, "disagree": 0, "too_close_to_tell": 1}, "mean_difference": 0.0667, "mean_absolute_difference_as_percent_of_the_mean_size": 53.3, "mean_absolute_difference_in_changes_between_members_as_percent_of_their_mean_size": 48.8}, "CCSD(T) against ωB97M-V": {"on_each_member's_sign": {"agree": 4, "disagree": 1, "too_close_to_tell": 1}, "on_each_pair's_order": {"agree": 14, "disagree": 0, "too_close_to_tell": 1}, "mean_difference": -0.00333, "mean_absolute_difference_as_percent_of_the_mean_size": 36.2, "mean_absolute_difference_in_changes_between_members_as_percent_of_their_mean_size": 47.1}}}]}